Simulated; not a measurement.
{"formula": "Hf4FeSi", "space_group": "P4/mcc", "property": "electric field gradients and quadrupole couplings", "method": {"name": "r²SCAN", "program": "dft", "known_error": "In our tests on 74 crystals, none a known magnet or with a U, 83 quadrupole couplings lay typically 10% from the measured ones, but small ones can be far off, and in four salts with nearly degenerate d orbitals Fe's Mössbauer splittings were mostly 1.6 to 3 times too large."}, "notes": ["The gradients are for atoms at rest. Vzz is the tensor's principal value of largest size. A coupling is the size of eQVzz/h, for the isotope's tabulated quadrupole moment Q (Stone, IAEA, INDC(NDS)-0833, 2021).", "Spin–orbit coupling is left out, which can move the gradients at and beside Hf. In our tests it moved some heavy elements' by next to nothing, and Bi's in Bi₂Se₃ by over half.", "The gradients are those of the magnetic state, whose order, uneven filling of the orbitals or slight distortion can give a site a gradient or an asymmetry that the structure's symmetry forbids. Where it makes a site's atoms differ, the largest is given. An NQR line leaves out the hyperfine field of that order, which would split it.", "The remaining notes are on the crystal's structure and ground state.", "r²SCAN puts the magnetic metals Cr, Fe and Co too low in energy beside many of their compounds, so one that has been made can seem unstable, most of all where that element is among its competing phases.", "r²SCAN can give a metal moments that are too large, or that the real one lacks, and can choose the wrong order."], "caution": "Some of these results are doubtful; see the notes after them.", "structure": {"cell": {"a": 6.538, "c": 5.181}, "sites": [["Hf", "8m", 0.1566, 0.3363, 0], ["Fe", "2a", 0, 0, 0.25], ["Si", "2c", 0.5, 0.5, 0.25]], "relaxed_in": "r²SCAN", "starting_structure": "a calculated one from the Alexandria database"}, "values": {"sites": {"Hf": {"Vzz_1e21_V_per_m2": 10.3, "asymmetry": 0.48, "Vzz_axis": "at right angles to c (towards a neighbouring Hf)", "isotope": "177Hf", "quadrupole_coupling_size_MHz": 836, "highest_NQR_line_MHz": 175}, "Fe": {"Vzz_1e21_V_per_m2": -2.93, "asymmetry": 0.0}, "Si": {"Vzz_1e21_V_per_m2": 4.38, "asymmetry": 0.0}}}, "ground_state": {"method": "r²SCAN", "program": "dft", "energy_above_hull_meV_per_atom": 84, "magnetic_order": "ferromagnetic"}, "notes_on_the_results": {"notes": ["At Fe and Si, a coarser mesh of k-points may change the gradient by up to a quarter, or by 0.04 × 10²¹ V/m² where it is small."]}, "run_times": {"this_property": ["r²SCAN single point with electric field gradients, 2 runs (12 atoms, spin-polarised): 72 s (384 k-points) and 1.9 min (800 k-points) on 16 vCPUs (Intel Xeon)."]}}